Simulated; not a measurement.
{"formula": "Cs3Na3PbBr8", "space_group": "R-3m", "property": "refractive index and optical absorption", "method": {"name": "r²SCAN with spin–orbit coupling, by independent particles, with the shift that would give HSE06's gap without the coupling, and without excitons, local fields or phonons", "program": "dft", "known_error": "In our tests it missed 15 measured gaps of compounds of Tl, Pb or Bi by 0.4 eV on average, mostly too low, and eight refractive indices were 4% too high."}, "notes": ["Each transition is smeared by 0.1 eV, which limits how well an onset is placed.", "In our tests on five halides of Tl or Pb, HSE06's gap with the coupling was 0.4 to 1.0 eV narrower than the measured one.", "The remaining notes are on the crystal's structure and ground state.", "Without spin–orbit coupling, the gap in r²SCAN+rVV10 of a halide of Tl or Pb is typically about 10% too narrow.", "With spin–orbit coupling a gap in r²SCAN+rVV10 is usually too narrow, so it needn't be nearer the real one than the gap without."], "structure": {"cell": {"a": 8.78, "c": 24.627}, "sites": [["Cs", "9d", 0.5, 0, 0.5], ["Na", "9e", 0.5, 0, 0], ["Pb", "3a", 0, 0, 0], ["Br", "6c", 0, 0, 0.2679], ["Br", "18h", 0.1684, 0.8316, 0.0665]], "relaxed_in": "r²SCAN+rVV10", "starting_structure": "a calculated one from the Alexandria database"}, "values": {"refractive_index_at_long_wavelengths": 1.77, "electronic_permittivity": 3.13, "refractive_index_at_589_nm": 1.82, "birefringence_at_long_wavelengths": 0.002, "birefringence_at_589_nm": 0.004, "abbe_number": 20, "onset_of_direct_absorption_at_1_per_μm_eV": 4.16, "onset_above_band_gap_eV": 0.26, "onset_of_direct_absorption_at_10_per_μm_eV": 4.16, "direct_absorption_at_589_nm_per_μm": 0, "efficiency_of_an_ideal_solar_cell_0.5_μm_thick_by_direct_absorption_percent": 0.0}, "ground_state": {"method": "r²SCAN+rVV10", "program": "dft", "energy_above_hull_meV_per_atom": 54, "magnetic_order": "none"}, "notes_on_the_results": {"notes": ["Every transition is moved up by 0.47 eV, which without the coupling would make the least direct gap 4.79 eV, as in HSE06. The coupling narrows r²SCAN's least direct gap by 0.64 eV, to 3.69 eV, which the shift makes 4.16 eV. It narrows r²SCAN's band gap by 0.52 eV, and the same change turns the 4.42 eV in HSE06 into 3.90 eV.", "Up to 11 eV, the mean ε₂, smoothed by 0.1 eV, has peaks of 2.5 at 5.1 eV, 2.9 at 6.6 eV and 3.9 at 9.5 eV.", "Without the coupling, by the same functional and shift, absorption would reach 1 per μm at 4.79 eV, which is 0.37 eV above its band gap of 4.42 eV; the index at 589 nm would be 1.80; the Abbe number would be 25.1; a film's efficiency would be 0.0%."]}, "run_times": {"this_property": ["r²SCAN single point, 2 runs (15 atoms): 8 s (25 k-points) and 15 s (108 k-points) on 4 vCPUs (Intel Xeon).", "r²SCAN single point with band energies (15 atoms, 25 k-points, bands at 30 k-points): 17 s on 16 vCPUs (Intel Xeon).", "r²SCAN single point with band energies, 2 runs (15 atoms, 25 k-points): 11 s (bands at 17 k-points) and 13 s (bands at 15 k-points) on 4 vCPUs (Intel Xeon).", "HSE06 single point with band energies (15 atoms, 16 k-points, bands at 3 k-points): 19 s on 16 vCPUs (AMD EPYC).", "r²SCAN+SOC single point with band energies (15 atoms, 25 k-points, with a search for the band edges over many further k-points): 21 s on 16 vCPUs (Intel Xeon).", "r²SCAN+SOC single point with independent-particle optics (15 atoms, 50 k-points, 1,350-point k-mesh for the optics, 310 bands): 13 min on 16 vCPUs (Intel Xeon).", "r²SCAN single point with independent-particle optics (15 atoms, 50 k-points, 1,350-point k-mesh for the optics, 155 bands): 2.4 min on 16 vCPUs (Intel Xeon).", "r²SCAN single point with independent-particle optics (15 atoms, 50 k-points, 155 bands, k·p interpolation between the k-points): 75 s on 4 vCPUs (Intel Xeon).", "Together these used 4.4 vCPU-hours."]}}